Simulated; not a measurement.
{"property": "core-level binding energies and their shifts (XPS)", "surface": "bare CoSi₂(111), ending in a Si–Co–Si trilayer", "species": "NF3 (nitrogen trifluoride), after a reaction on the surface. It is split into N (bonded to the surface's Co and Si) and 3 × F (bonded to the surface's Si). Within the adsorbate 3 F–N bonds opened.", "structure_from": "r²SCAN+rVV10 in our DFT code relaxed it, after a search with a learned potential. That search was for the whole adsorbate and met this product on the way, so other products may lie lower, and the barrier to it wasn't calculated. In that functional it lies at -11.09 eV from the clean slab and the free adsorbate.", "series": ["Core levels of the products of the adsorption of fluorinating gases on bare CoSi₂(111), ending in a Si–Co–Si trilayer, changing the gas", "Core levels of the products of the adsorption of the compounds MF3 on bare CoSi₂(111), ending in a Si–Co–Si trilayer, changing the central atom M", "Core levels of the products of the adsorption of NF3 on bare silicides and aluminides, changing the compound"], "slab": "The slab was cut from the bulk crystal, with 3 Si–Co–Si trilayers. The lowest is held at the bulk's places. Here its cell has 54 Si, 27 Co, N and 3 F in all, on 1.10 nm², which makes 0.91 of the added species per nm².", "definition": "A binding energy is the energy that takes one electron out of that atom's core shell, with the other electrons relaxed and the nuclei held, as in the main line of an X-ray photoelectron spectrum (XPS). It counts from the Fermi level. For a shift from a gas, the clean face's work function is added. A shift is this line less the other, so that a positive one is a higher binding energy. Its initial-state part is the change in the depth of the shell's Kohn–Sham level without a hole, and its final-state part is the rest, which is negative where the hole is better screened. Satellites, multiplets and vibrations are left out.", "method": "Plane-wave PAW DFT in VASP 6.6.1, in r²SCAN, RPBE and PBEsol, all on that one structure, with a cutoff of 450 eV, real-space projectors, Gaussian smearing of 0.15 eV, a shifted 3×3 mesh, and the Coulomb kernel cut off across the vacuum. The PAW files are Si_GW, Co, N_GW and F. Each energy is the difference of two self-consistent total energies, with and without the hole (ΔSCF). The hole is spherical and has no spin, and the rest of the core is frozen. The runs have no spin. The electron goes to the Fermi level. Our own classical correction, for a charge and its mirror image with the calculated dipole, takes out the repulsion of the hole's periodic images. Charges are Bader's, from critic2, and count the hole's own. They're only a rough guide to a shift, since a hole makes its atom's basin swell, and the border between two atoms of one element moves easily. So a species' gain of Bader electrons overstates what the hole draws from the slab, most of all where its atom is bonded to the surface. A bond here is a distance within about 0.4 Å of the sum of two covalent radii.", "scale": "The calculation gives only differences, so each functional is made to match one measured line of each element, which no shift depends on: F 1s at 694.31 eV in HF gas (as given by Beach, 1985); N 1s at 405.52 eV in NH3 gas (as given by Jana and Herbert, 2023); Si 2p3/2 at 107.1 eV in SiH4 gas (our estimate from the 107.3 eV that Ozaki et al., 2016 give for Si 2p, which we take for the doublet's centre); Co 2p3/2 at 778.06 eV from the Fermi level in CoTe₂ (as given by Shelke et al., 2025).", "known_errors": "Our lab check was on faces of metals, clean and with atoms or small molecules. r²SCAN missed 19 measured shifts of the substrate's own top atoms by 0.07 eV on average, or 20% of their mean size (RPBE by 0.06 eV and PBEsol by 0.06 eV), and by 0.1 at most, and had the right sign in 15 of the 15 of 0.2 eV or more. It missed 34 binding energies by 0.20 eV on average, or 0.05% (RPBE by 0.26 eV and PBEsol by 0.27 eV), and by 0.7 at most. In a change of those from one species or surface to another it missed by 0.29 eV, or 23% of the changes' mean size. That met our own marks. It had no case like this one, with such a species on this sort of substrate, so these values' errors may be larger. The scale of Co is set in a metallic crystal, and carries over to other materials less well. On such scales r²SCAN's binding energies of gases were off from measurements by -0.1 to +0.1 eV for Sn, -1.2 to -0.3 eV for Ti, -1.1 to -0.3 eV for Cr, +0.3 to +0.4 eV for Fe and +0.2 to +0.9 eV for Co (at most 0.3%), and no other element was tested. A distance between such a line and another element's has that error too, and shifts between like compounds should be surer. On the molecules by which we chose the PAW files, r²SCAN's shifts differed on average from those of all-electron PySCF, whose whole core relaxes, by 0.03 eV for F (3%; 8 molecules; 0.01 eV in the final-state part alone), 0.04 eV for N (1%; 8 molecules; 0.02 eV in the final-state part alone), 0.18 eV for Si (7%; 6 molecules; 0.11 eV in the final-state part alone) and 0.04 eV for Co (5%; 2 molecules; 0.17 eV in the final-state part alone). In tests on Al, Cu or Ru, a line moved by 0.02 eV on average and 0.07 at most with the holes twice as far apart, at the same coverage (6 holes, in PBEsol); by 0.01 eV on average and 0.02 at most with a finer k-mesh (6 holes, in PBEsol); by 0.04 eV on average and 0.14 at most with a cutoff of 600 eV and exact projectors (6 holes, in r²SCAN). At the top of a tall species the holes' distance moved one by 0.11 eV. No thicker slab of a metal was tested. No shift of a surface species from a free molecule was checked against measurements, and such a one also has the error of the face's vacuum level. The lines are for this coverage, and include the field of the species in the other cells. In three PBEsol tests outside metals, a quarter of the coverage moved a line by 0.14 to 0.37 eV, or 14 to 27% of the species' change to the vacuum level. A line also depends on its structure: bonds 0.02 Å shorter moved one molecule's Hf 4f by 0.22 eV.", "substrate": {"about": "Its own lines are of a hole in a supercell of 81 atoms of the bulk crystal, at the slab's calculated lattice. The scales' crystals have lattices of their own, so even a pure metal's line can differ a little from the one that sets its scale.", "binding_energy_eV": {"Co 2p3/2": {"r²SCAN": 778.54, "RPBE": 778.61, "PBEsol": 778.59}, "Si 2p3/2": {"r²SCAN": 99.39, "RPBE": 99.5, "PBEsol": 99.58}}, "clean_face's_work_function_eV": {"r²SCAN": 5.29, "RPBE": 5.06, "PBEsol": 5.2}, "work_function_with_the_species_in_r²SCAN_eV": 5.66}, "lines": [{"line": "F 1s", "atom": "F1", "which_is": "F, bonded to Si of the surface", "atoms_like_it_with_itself": 3, "bond_lengths_ang": {"surface Si": [1.6]}, "height_over_the_clean_face's_outermost_heavy_atom_ang": 1.5, "binding_energy_eV": {"r²SCAN": 684.82, "RPBE": 684.8, "PBEsol": 684.85}, "shifts": [{"from": "free NF3's F bonded to N", "eV": {"r²SCAN": -4.69, "RPBE": -4.73, "PBEsol": -4.72}, "initial-state_part_in_r²SCAN_eV": -1.94, "final-state_part_in_r²SCAN_eV": -2.75}], "in_r²SCAN": {"bader_charge_without_and_with_the_hole_e": [-0.85, -0.08], "species'_gain_of_bader_electrons_with_the_hole": 0.27, "range_of_the_like_atoms'_initial-state_shifts_from_this_one_eV": [0.0, 0.13], "correction_for_the_hole's_images_already_included_eV": -0.02}}, {"line": "N 1s", "atom": "N2", "which_is": "N, bonded to 2 Si and 2 Co of the surface", "atoms_like_it_with_itself": 1, "bond_lengths_ang": {"surface Si": [1.7, 1.78], "surface Co": [1.91, 1.92]}, "height_over_the_clean_face's_outermost_heavy_atom_ang": 0.1, "binding_energy_eV": {"r²SCAN": 396.78, "RPBE": 396.86, "PBEsol": 397.07}, "shifts": [{"from": "free NF3's N bonded to 3 F", "eV": {"r²SCAN": -12.14, "RPBE": -11.97, "PBEsol": -11.86}, "initial-state_part_in_r²SCAN_eV": -6.88, "final-state_part_in_r²SCAN_eV": -5.26}], "in_r²SCAN": {"bader_charge_without_and_with_the_hole_e": [-1.94, -1.59], "species'_gain_of_bader_electrons_with_the_hole": 0.64, "correction_for_the_hole's_images_already_included_eV": 0.0}}, {"line": "Si 2p3/2", "atom": "Si3", "which_is": "surface Si bonded to Co, and to F and N of the species", "atoms_like_it_with_itself": 1, "bond_lengths_ang": {"Co": [2.13], "species F": [1.59], "species N": [1.7]}, "height_over_the_clean_face's_outermost_heavy_atom_ang": 0.6, "binding_energy_eV": {"r²SCAN": 100.38, "RPBE": 100.39, "PBEsol": 100.44}, "shifts": [{"from": "the substrate's own line", "eV": {"r²SCAN": 0.99, "RPBE": 0.9, "PBEsol": 0.87}, "initial-state_part_in_r²SCAN_eV": 0.5, "final-state_part_in_r²SCAN_eV": 0.49}], "in_r²SCAN": {"bader_charge_without_and_with_the_hole_e": [1.97, 1.5], "correction_for_the_hole's_images_already_included_eV": 0.0}}, {"line": "Co 2p3/2", "atom": "Co4", "which_is": "surface Co bonded to 6 Si, and to N of the species", "atoms_like_it_with_itself": 2, "bond_lengths_ang": {"Si": [2.25, 2.3, 2.3, 2.31, 2.37, 2.46], "species N": [1.91]}, "height_over_the_clean_face's_outermost_heavy_atom_ang": -0.5, "binding_energy_eV": {"r²SCAN": 778.17, "RPBE": 778.23, "PBEsol": 778.24}, "shifts": [{"from": "the substrate's own line", "eV": {"r²SCAN": -0.37, "RPBE": -0.37, "PBEsol": -0.35}, "initial-state_part_in_r²SCAN_eV": -0.16, "final-state_part_in_r²SCAN_eV": -0.21}], "in_r²SCAN": {"bader_charge_without_and_with_the_hole_e": [-0.63, -0.41], "correction_for_the_hole's_images_already_included_eV": 0.0}}, {"line": "Si 2p3/2", "atom": "Si5", "which_is": "surface Si bonded to 4 Co and 2 Si, and to N of the species", "atoms_like_it_with_itself": 1, "bond_lengths_ang": {"Co": [2.17, 2.28, 2.3, 2.31], "Si": [2.54, 2.54], "species N": [1.78]}, "height_over_the_clean_face's_outermost_heavy_atom_ang": -1.3, "binding_energy_eV": {"r²SCAN": 99.92, "RPBE": 99.97, "PBEsol": 100.02}, "shifts": [{"from": "the substrate's own line", "eV": {"r²SCAN": 0.53, "RPBE": 0.48, "PBEsol": 0.45}, "initial-state_part_in_r²SCAN_eV": 0.32, "final-state_part_in_r²SCAN_eV": 0.21}], "in_r²SCAN": {"bader_charge_without_and_with_the_hole_e": [1.23, 0.24], "correction_for_the_hole's_images_already_included_eV": 0.0}}, {"line": "Si 2p3/2", "atom": "Si6", "which_is": "surface Si bonded to 3 Co and 3 Si, and to F of the species", "atoms_like_it_with_itself": 2, "bond_lengths_ang": {"Co": [2.25, 2.29, 2.45], "Si": [2.54, 2.54, 2.55], "species F": [1.6]}, "height_over_the_clean_face's_outermost_heavy_atom_ang": -0.1, "binding_energy_eV": {"r²SCAN": 99.92, "RPBE": 99.97, "PBEsol": 100.04}, "shifts": [{"from": "the substrate's own line", "eV": {"r²SCAN": 0.53, "RPBE": 0.48, "PBEsol": 0.46}, "initial-state_part_in_r²SCAN_eV": 0.36, "final-state_part_in_r²SCAN_eV": 0.17}], "in_r²SCAN": {"bader_charge_without_and_with_the_hole_e": [1.18, 0.41], "correction_for_the_hole's_images_already_included_eV": 0.0}}], "agreement_of_the_functionals": {"shifts_whose_sign_they_agree_on": 6, "shifts_whose_sign_they_disagree_on": 0, "their_mean_span": "0.10 eV, or 3% of the shifts' mean size"}, "clean_face's_top_atoms'_binding_energies_in_r²SCAN_eV": ["Si bonded to 3 Co and 3 Si, 0.0 Å deep: 98.54", "Co bonded to 7 Si, 0.7 Å deep: 778.24", "Si bonded to 4 Co and 3 Si, 1.4 Å deep: 99.23", "Si bonded to 4 Co, 2.9 Å deep: 99.33"], "structure": {"about": "In Å, with z along the outward normal. The atoms with lines are numbered, and the rest of the species and the slab's nearest atoms follow.", "cell_ang": [[11.259, 0.0, 0.0], [-5.629, 9.75, 0.0], [0.0, 0.0, 20.0]], "atoms": ["F1 0.00 0.00 0.00", "N2 -2.96 -0.44 -1.38", "Si3 -4.41 0.33 -0.93", "Co4 -2.14 1.17 -2.00", "Si5 -2.00 -1.00 -2.78", "Si6 -1.89 -3.25 -1.60", "F -4.46 0.31 0.66", "F -1.87 -3.23 0.00", "Si 0.00 0.02 -1.60", "Co -3.94 -1.97 -2.00", "Co -5.87 1.23 -2.20", "Co -0.14 -2.07 -2.51", "Si -0.32 2.28 -2.75", "Co -2.11 -5.28 -2.53", "Co -1.84 -1.09 -5.06", "Si -3.93 2.28 -2.92", "Si -2.08 3.39 -1.41", "Si -1.91 1.11 -4.36", "Si -0.08 -4.28 -3.06", "Si -4.01 -4.09 -2.75", "Si -3.79 -2.13 -4.37", "Si -5.80 -0.97 -2.92", "Si 0.11 -2.22 -4.71", "Co 1.65 1.23 -2.52", "Si -7.77 0.16 -1.65", "Si -5.89 3.41 -1.64", "Si 1.68 -3.12 -1.60"]}, "run_times": ["the ground state of a slab in VASP, in PBEsol and then RPBE and then r²SCAN (85 atoms): 788 s on 16 vCPUs (AMD EPYC).", "a core hole of a slab in VASP, in PBEsol and then RPBE and then r²SCAN, 6 runs (85 atoms): 1,299 to 1,504 s each on 16 vCPUs (AMD EPYC, Intel Xeon)."]}